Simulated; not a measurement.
{"formula": "LaYIrGa", "space_group": "Amm2", "property": "plasma frequency and Fermi velocity", "method": {"name": "r²SCAN", "program": "The DFT code and BoltzTraP2 26.3.1", "known_error": "In our tests on 28 metals, its plasma frequencies missed the measured ones by 13% in the median and were mostly too high, most of all in the magnets Fe and FeSn, at 1.7 and 2.6 times the measured."}, "notes": ["BoltzTraP2 interpolated the bands from 360 irreducible k-points. The sums over the Fermi surface are at 300 K, without spin–orbit coupling. The plasma frequency is Drude's, unscreened. All electrons are taken to have one mean free path λ, which isn't calculated. Correlations that make electrons heavier are left out."], "values": {"plasma_frequency_eV": 3.62, "rms_fermi_velocity_1e5_m_per_s": 4.06, "resistivity_times_mean_free_path_1e-16_ohm_m2": 16.9, "lowest_plasma_frequency_eV": 2.47, "highest_plasma_frequency_eV": 4.52, "resistivity_times_mean_free_path_along_best_axis_1e-16_ohm_m2": 11.5, "resistivity_times_mean_free_path_along_worst_axis_1e-16_ohm_m2": 28.2}, "structure": {"cell": {"a": 4.387, "b": 4.295, "c": 10.291}, "sites": [["La", "2a", 0, 0, 0], ["Y", "2b", 0.5, 0, 0.2877], ["Ir", "2a", 0, 0, 0.7269], ["Ga", "2b", 0.5, 0, 0.5905]], "relaxed_in": "r²SCAN", "starting_structure": "a calculated one from the Alexandria database"}, "ground_state": {"method": "r²SCAN", "program": "dft", "energy_above_hull_meV_per_atom": 76, "magnetic_order": "none"}, "notes_on_the_results": {"notes": ["The plasma frequency is 4.52 eV along b, 3.58 along a and 2.47 along c, with a root mean square of 3.62. On their own k-mesh, these sums have 0.74 states per eV and atom at the Fermi level.", "The resistivity times λ is 11.5 × 10⁻¹⁶ Ω m² along b, 18.2 along a and 28.2 along c, with a harmonic mean of 16.9."]}, "run_times": {"this_property": ["r²SCAN single point with band energies, 3 runs (4 atoms, 480 k-points): from 17 s (bands at 150 k-points) to 26 s (bands at 320 k-points) on 4 vCPUs (AMD EPYC), summing to 63 s.", "BoltzTraP2, band interpolation and Boltzmann transport, 2 runs (4 atoms, 4 bands): 4 s (150 irreducible k-points) and 5 s (360 irreducible k-points) on 4 vCPUs (AMD EPYC).", "Together these used 4.8 vCPU-minutes."]}}